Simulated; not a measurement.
{"formula": "YRh4B4", "space_group": "P4_2/n", "property": "electric field gradients and quadrupole couplings", "method": {"name": "r²SCAN", "program": "dft", "known_error": "In our tests on 74 crystals, 83 quadrupole couplings of various elements lay typically 10% from the measured ones, and within 25% four times in five, though small ones can be far off."}, "notes": ["The gradients are for atoms at rest. Vzz is the tensor's principal value of largest size. A coupling is the size of eQVzz/h, for the isotope's tabulated quadrupole moment Q (Stone, IAEA, INDC(NDS)-0833, 2021)."], "caution": "Some of these results are doubtful; see the notes after them.", "values": {"sites": {"Y": {"Vzz_1e21_V_per_m2": 7.82, "asymmetry": 0.0}, "Rh": {"Vzz_1e21_V_per_m2": 4.07, "asymmetry": 0.64}, "B": {"Vzz_1e21_V_per_m2": 1.26, "asymmetry": 0.6, "Vzz_axis": "at right angles to c", "isotope": "11B", "quadrupole_coupling_size_MHz": 1.23, "highest_NQR_line_MHz": 0.654}}}, "structure": {"origin_choice": 2, "cell": {"a": 7.457, "c": 4.003}, "sites": [["Y", "2a", 0.25, 0.25, 0.25], ["Rh", "8g", 0.0938, 0.6386, 0.1387], ["B", "8g", 0.0381, 0.9116, 0.1408]], "relaxed_in": "r²SCAN", "starting_structure": "a calculated one from the Alexandria database"}, "ground_state": {"method": "r²SCAN", "program": "dft", "energy_above_hull_meV_per_atom": 6, "magnetic_order": "none"}, "notes_on_the_results": {"notes": ["By Löwdin's projections, B's p orbital along the axis of Vzz holds 0.77 electrons, and the two across it 0.89 each on average. These counts move charge from anions to cations, so they compare only between sites with like neighbours, and to about 0.03 electron. In our tests an imbalance of under 0.2 electron followed the gradient poorly.", "At Y and Rh, a coarser mesh of k-points may change the gradient by up to a quarter, or by 0.04 × 10²¹ V/m² where it is small."]}, "run_times": {"this_property": ["r²SCAN single point with electric field gradients, 2 runs (18 atoms): 11 s (400 k-points) and 15 s (792 k-points) on 16 vCPUs (Intel Xeon).", "r²SCAN single point (18 atoms, 400 k-points): 17 s on 16 vCPUs (Intel Xeon).", "Together these used 11 vCPU-minutes."]}}